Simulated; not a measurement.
{"material": "Fe(110) on Bi₂O₃(010) (bismite structure)", "family": "metal films on oxides and halides", "design": {"metal": "Fe(110)", "substrate": "Bi2O3(010)"}, "interface": "Fe(110) on Bi₂O₃(010) (bismite structure)", "metal_structure": "bcc", "model": "A clean film on a clean face, at 0 K. It is strained to a common cell with at least six of its atoms to a layer, and never to a smaller one or a multiple of that, even where the two lattices match, so it usually meets the face at many different sites. The work of adhesion is the work to part them, or twice the metal's surface energy if that is less. The contact angle follows from it by the Young–Dupré equation.", "method": "r²SCAN+rVV10 with PAW at 450 eV, in the DFT code. The learned potential PET-MAD searched for the face's reconstruction and the film's placing, and DFT relaxed the lowest that it found, with the ceramic's lower half held and the film's outer layers rigid. There is no dipole correction. Each material's crystal and surface energy, and an insulator's band edges, were calculated once beforehand, and aren't among this design's timed runs.", "check_against_measurements": {"summary": "The work of adhesion was compared with published wetting, mostly read at second hand (Harding 1970, Ogino 1973, Li 1992, Gladkikh 2015, and others). Nearly all is of liquid drops, whose works were divided by 0.78, the median ratio of the liquids' measured tensions to the calculated surface energies. On 46 pairs, changes were 0.73 J/m² off, against 0.84 for predicting none, but changes of substrate alone were no better than predicting none, and Fe, Co and Ni on silica came out about 1 J/m² too low. So the least change is supported only for a change of metal. A single contact angle, fitted to all pairs, does better, at 0.60. Pairs that reacted in the laboratory were left out, though some are allowed here, such as Ti on MgO. The angle was not scored, and the height and the barrier are unchecked. Three pairs that were found later, on Y₂O₃ and BaTiO₃, were missed by 0.4 to 0.6 J/m², and leave those figures nearly as they are. Only 16 of the listed crystals were compared, so the rest are unchecked, as are films of Sb, Bi and compounds.", "properties": {"work of adhesion": {"bar": "missed, with an error in a change of 0.73 J/m² where at most 0.45 was allowed, and 73% of signs right where 80% were needed", "least_change_taken_as_resolved": "0.8 J/m²"}}, "failed": {"a work of adhesion's change between two substrates": "an error in a change of 0.68 J/m², against a bar of 0.45 and 0.60 for predicting no change"}}, "warnings": ["PET-MAD has no spin and distorts iron films, so this placing is little better than random. A defect left in the film can lower the work by about 0.25 J/m².", "The pair was screened for reactions by a potential with no spin, which can miss this metal's.", "There is no spin–orbit coupling, which weakens the bonds of metallic bismuth, and lowers the conduction edge of a compound of lead or bismuth."], "caution": "Some of these results are doubtful; see the notes after them.", "work_of_adhesion_J_per_m2": 1.31, "work_to_part_J_per_m2": 1.31, "work_to_part_before_sides_relax_J_per_m2": 2.62, "work_to_part_by_PET_MAD_J_per_m2": 1.57, "given_back_as_sides_relax_J_per_m2": {"film": 0.06, "ceramic": 1.24}, "contact_angle_degrees": 123, "metal_surface_energy_J_per_m2": 2.84, "ceramic_surface_energy_mean_of_both_faces_J_per_m2": 0.48, "first_layer_above_highest_ceramic_atom_angstrom": 1.29, "first_layer_to_nearest_ceramic_atom": {"Fe–O": {"least_angstrom": 1.97, "mean_angstrom": 2.84, "film_atoms": 7, "film_atoms_near_the_least": 3, "near_means_within_angstrom": 0.35}, "Fe–Bi": {"least_angstrom": 2.6, "mean_angstrom": 3.15, "film_atoms": 7, "film_atoms_near_the_least": 3, "near_means_within_angstrom": 0.35}}, "in_the_top_angstrom_of_a_cell_of_the_bare_face": "1 O and 1 Bi", "area_angstrom2": 40.2, "film_principal_strains": [0.0685, -0.0663], "angle_as_laid_between_film_shortest_in_plane_bond_and_face_shortest_repeat_degrees": 25.1, "k_mesh": [5, 4, 1], "electron_barrier_with_HSE06_edges_eV": 1.13, "ceramic_HSE06_gap_on_its_mesh_eV": 3.32, "barrier_range_over_the_middle_atoms_eV": 0.3, "barrier_definition": "The bulk's HSE06 conduction edge, lined up on the electrostatic potential at the slab's middle atoms, less the slab's r²SCAN+rVV10 Fermi level. The range is the span of those atoms' line-ups. That span is between single sites of a thin, relaxed slab, and isn't the mean's error. In 173 test designs the innermost atoms alone moved the mean by at most about 0.25 eV.", "bulk_HSE06_and_r2SCAN_edges_seconds_on_16_CPUs": 382, "crystals": ["Bi₂O₃ is indexed in P21/c, with a = 5.855 Å, b = 8.078 Å, c = 7.450 Å, β = 112.7°, as DFT relaxed it. It started from the Crystallography Open Database's entry 1526458, which PET-MAD relaxed first."], "structure_relaxed_by_PET_MAD": {"cell_angstrom": [[-2.259, 5.402, 0.0], [-7.45, 0.0, 0.0], [0.0, 0.0, 33.848]], "elements": ["O", "Bi", "O", "Bi", "O", "O", "Bi", "O", "Bi", "O", "O", "Bi", "O", "Bi", "O", "O", "Bi", "O", "Bi", "O", "O", "Bi", "O", "Bi", "O", "O", "Bi", "O", "Bi", "O", "O", "Bi", "O", "Bi", "O", "O", "Bi", "O", "Bi", "O", "Fe", "Fe", "Fe", "Fe", "Fe", "Fe", "Fe", "Fe", "Fe", "Fe", "Fe", "Fe", "Fe", "Fe", "Fe", "Fe", "Fe", "Fe", "Fe", "Fe", "Fe", "Fe", "Fe", "Fe", "Fe", "Fe", "Fe", "Fe"], "positions_angstrom": [[-3.211, 4.052, 5.5], [-4.828, 5.374, 5.571], [-1.508, 1.498, 6.56], [-6.741, 2.473, 6.684], [-4.314, 1.366, 6.834], [-5.395, 4.265, 7.316], [-2.823, 3.065, 7.325], [-8.098, 3.955, 7.411], [-4.737, 0.155, 8.508], [-6.564, 1.534, 8.543], [-2.799, 1.45, 9.518], [-1.083, 0.109, 9.622], [-4.46, 3.967, 10.712], [-6.643, 2.938, 10.757], [-9.112, 4.134, 10.879], [-0.595, 1.24, 11.366], [-3.114, 2.457, 11.454], [-5.283, 1.427, 11.466], [-8.647, 5.28, 12.61], [-6.909, 3.907, 12.72], [-3.217, 3.928, 13.632], [-4.926, 5.31, 13.696], [-1.531, 1.454, 14.803], [-6.84, 2.552, 14.834], [-4.36, 1.309, 14.984], [-5.424, 4.23, 15.478], [-2.872, 2.953, 15.541], [-8.231, 4.044, 15.521], [-4.794, 0.165, 16.713], [-6.53, 1.731, 16.924], [-2.862, 1.302, 17.769], [-1.082, -0.02, 17.761], [-4.446, 3.814, 18.802], [-6.565, 2.867, 18.846], [-9.179, 4.037, 18.963], [-0.607, 1.207, 19.446], [-3.088, 2.332, 19.687], [-5.247, 1.296, 19.471], [-8.805, 5.391, 20.7], [-6.569, 2.988, 21.443], [-6.833, 6.351, 22.885], [-7.427, 4.086, 22.654], [-6.987, 1.773, 22.871], [-9.751, 4.732, 22.94], [-10.266, 2.475, 22.56], [-11.928, 5.642, 22.88], [-5.094, 3.268, 22.566], [-3.143, 1.473, 24.564], [-5.955, 4.593, 24.423], [-5.519, 2.273, 24.552], [-8.226, 5.4, 24.517], [-8.653, 3.031, 24.344], [-10.537, 6.113, 24.587], [-11.023, 3.751, 24.466], [-7.157, 6.47, 26.329], [-7.253, 4.156, 26.329], [-7.349, 1.841, 26.329], [-9.705, 4.927, 26.329], [-9.801, 2.612, 26.329], [-12.156, 5.699, 26.329], [-4.802, 3.384, 26.329], [-3.624, 1.84, 28.348], [-5.98, 4.927, 28.348], [-6.076, 2.612, 28.348], [-8.431, 5.699, 28.348], [-8.527, 3.384, 28.348], [-10.882, 6.47, 28.348], [-10.978, 4.156, 28.348]]}, "structure_relaxed_by_DFT": {"cell_angstrom": [[-2.259, 5.402, 0.0], [-7.45, 0.0, 0.0], [0.0, 0.0, 33.848]], "elements": ["O", "Bi", "O", "Bi", "O", "O", "Bi", "O", "Bi", "O", "O", "Bi", "O", "Bi", "O", "O", "Bi", "O", "Bi", "O", "O", "Bi", "O", "Bi", "O", "O", "Bi", "O", "Bi", "O", "O", "Bi", "O", "Bi", "O", "O", "Bi", "O", "Bi", "O", "Fe", "Fe", "Fe", "Fe", "Fe", "Fe", "Fe", "Fe", "Fe", "Fe", "Fe", "Fe", "Fe", "Fe", "Fe", "Fe", "Fe", "Fe", "Fe", "Fe", "Fe", "Fe", "Fe", "Fe", "Fe", "Fe", "Fe", "Fe"], "positions_angstrom": [[-3.211, 4.052, 5.5], [-4.828, 5.374, 5.571], [-1.508, 1.498, 6.56], [-6.741, 2.473, 6.684], [-4.314, 1.366, 6.834], [-5.395, 4.265, 7.316], [-2.823, 3.065, 7.325], [-8.098, 3.955, 7.411], [-4.737, 0.155, 8.508], [-6.564, 1.534, 8.543], [-2.799, 1.45, 9.518], [-1.083, 0.109, 9.622], [-4.46, 3.967, 10.712], [-6.643, 2.938, 10.757], [-9.112, 4.134, 10.879], [-0.595, 1.24, 11.366], [-3.114, 2.457, 11.454], [-5.283, 1.427, 11.466], [-8.647, 5.28, 12.61], [-6.909, 3.907, 12.72], [-3.185, 3.894, 13.571], [-4.898, 5.287, 13.656], [-1.499, 1.413, 14.761], [-6.794, 2.536, 14.806], [-4.318, 1.26, 14.917], [-5.367, 4.189, 15.416], [-2.849, 2.903, 15.499], [-8.19, 4.021, 15.466], [-4.771, 0.142, 16.682], [-6.463, 1.708, 16.854], [-2.785, 1.304, 17.596], [-1.004, -0.007, 17.599], [-4.352, 3.814, 18.682], [-6.459, 2.841, 18.87], [-9.088, 4.01, 18.742], [-0.509, 1.155, 19.315], [-2.998, 2.311, 19.52], [-5.138, 1.237, 19.297], [-8.679, 5.251, 20.509], [-6.37, 2.764, 21.367], [-7.13, 6.348, 22.715], [-7.343, 4.026, 22.594], [-7.524, 1.699, 22.612], [-9.869, 4.772, 22.768], [-9.942, 2.481, 22.663], [-12.21, 5.577, 22.665], [-4.907, 3.253, 22.586], [-3.703, 1.694, 24.654], [-6.062, 4.78, 24.63], [-6.161, 2.468, 24.634], [-8.502, 5.554, 24.634], [-8.606, 3.237, 24.633], [-10.967, 6.325, 24.644], [-11.09, 3.999, 24.644], [-7.23, 6.308, 26.644], [-7.326, 3.993, 26.644], [-7.422, 1.678, 26.644], [-9.777, 4.765, 26.644], [-9.874, 2.45, 26.644], [-12.229, 5.537, 26.644], [-4.875, 3.222, 26.644], [-3.697, 1.678, 28.662], [-6.052, 4.765, 28.662], [-6.148, 2.45, 28.662], [-8.504, 5.537, 28.662], [-8.6, 3.222, 28.662], [-10.955, 6.308, 28.662], [-11.051, 3.993, 28.662]]}, "notes_on_the_results": {"warnings": ["The ceramic's top, from which the height is taken, is at its highest O, and 0.60 Å above the bare face's. Of the atoms in its outer 1 Å, 1 of 1 O has risen by 0.60 Å and 1 of 1 Bi has sunk by 0.19 Å.", "Relaxed from where they part, the two sides would give 1.57 J/m². The work to part is less, since a side lies lower when it's relaxed as it was first made.", "The ceramic itself would cleave for less than the work of adhesion, at 0.96 J/m²."]}, "run_times": ["search of a film's placings with PET-MAD (68 atoms): 72 s on 16 vCPUs (AMD EPYC).", "r²SCAN+rVV10 relaxation of a slab, 6 runs (28 to 68 atoms): 67 to 1,594 s each on 16 vCPUs (AMD EPYC).", "r²SCAN+rVV10 levels of a slab (68 atoms): 112 s on 16 vCPUs (AMD EPYC)."]}